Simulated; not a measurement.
{"formula": "TaN", "space_group": "P-6m2", "property": "dilute substitutional solute", "of": {"solute": "Pd"}, "method": {"name": "r²SCAN supercell, relaxed in a fixed cell and corrected for its strain", "program": "dft", "known_error": "In pure non-magnetic metals, plain r²SCAN missed 22 measured heats of solution by 0.13 eV on average and up to 0.5, 32 changes of volume by 0.6 Å³ and up to 3.8, with transition metals' the worst, and 18 bindings with a vacancy by 0.07 eV and up to 0.2, and all three heats at saturation were 0.3 to 0.7 eV too high; no compound was checked."}, "notes": ["One atom of Pd took the place of one of Ta or N in a supercell of 64 atoms that repeats every 9.7 Å, and the atoms were relaxed in the fixed cell. Each of two unlike sites was calculated.", "No site between the atoms was calculated. Each relaxation kept its starting symmetry, so a lower form with less would have been missed. Zero-point motion and the entropy of vibrations are left out.", "The values leave out spin–orbit coupling.", "The remaining notes are on the crystal's structure and ground state.", "A real form can lie above another if it is made at high pressure or temperature. DFT can also misrank two forms, as r²SCAN puts rutile above anatase, and hcp Co above bcc."], "structure": {"cell": {"a": 2.936, "c": 2.885}, "sites": [["Ta", "1a", 0, 0, 0], ["N", "1d", "1/3", "2/3", 0.5]], "relaxed_in": "r²SCAN", "starting_structure": "a measured one from the Crystallography Open Database"}, "values": {"replaces": "Ta", "heat_of_solution_from_its_element_eV": 2.64, "chemical_potential_of_the_replaced_atom_for_that_heat_from_its_element_eV": -1.59, "heat_of_solution_at_saturation_eV": 2.81, "change_of_volume_Å3_per_solute_atom": 1.0}, "ground_state": {"method": "r²SCAN", "program": "dft", "energy_above_hull_meV_per_atom": 22, "magnetic_order": "none"}, "notes_on_the_results": {"notes": ["Its heat of solution on Ta is 2.64 eV, counted from fcc Pd (space group Fm-3m, ferromagnetic in r²SCAN, unlike the real metal; the moments lower it by about 10 meV per atom). That is for the growth of the host that favours the solute most, with a chemical potential, counted from the element at 0 K, of −1.59 eV for Ta, in equilibrium with solid Ta₃N₅ from the Materials Project. It would be 7.94 eV on N, in the growth that favours each. So those differences aren't site preferences. In a growth in which the host is poorest in Ta, the Pd prefers the site of Ta to that of N by 6.45 eV. In a growth in which the host is poorest in N, the Pd prefers the site of Ta to that of N by 4.14 eV. At saturation the heat on Ta is 2.81 eV, with chemical potentials, counted from the elements at 0 K, of −0.17 eV for Pd and −1.59 eV for Ta, in equilibrium with solid Ta₃N₅ from the Materials Project and solid TaPd₈ from OQMD. That heat depends on how stable solid TaPd₈ really is, for which only a predicted structure was used. The higher that is, the less dissolves.", "Relaxing moves the nearest atoms: 6 N by 0.16 Å outwards on average. By the cell's stress and the host's bulk modulus, each atom of Pd would swell the crystal by 1.0 Å³, or 9% of a mean atom's volume. The Pd has next to no moment.", "The remaining notes are on the crystal's structure and ground state.", "The crystal lies 22 meV per atom above another structure of this formula, a measured one (COD 2106407) in space group P-62m."]}, "run_times": {"this_property": ["Choice of a supercell: 3 s on 16 vCPUs (Intel Xeon).", "r²SCAN single point, 3 runs (2 atoms, 6,912 k-points): 11 to 13 s each on 4 vCPUs (Intel Xeon), summing to 36 s.", "r²SCAN single point, 4 runs (64 atoms): from 69 s (3×3×3 k-mesh, spin-polarised) to 3.1 min (6×6×6 k-mesh) on 16 vCPUs (AMD EPYC), summing to 8.5 min.", "r²SCAN relaxation in a fixed cell, 4 runs (64 atoms, 3×3×3 k-mesh): from 51 s (6 steps) to 61 s (4 steps) on 16 vCPUs (AMD EPYC), summing to 3.7 min.", "Together these used 3.3 vCPU-hours.", "Its runs, timed or not, include those on the perfect crystal, but not any shared ones behind its elements' energies and its competing phases."]}}